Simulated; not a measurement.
{"material": "Ti₃Cu₄ on InP(001)", "family": "metallic compounds on III–V and II–VI semiconductors", "design": {"semiconductor": "InP", "face": "(001)", "contact": "Ti3Cu4"}, "name": "Ti₃Cu₄ on InP(001)", "semiconductor": "InP", "semiconductor_face": "(001)", "contact": "Ti3Cu4", "contact_structure": "relaxed from COD 1525233", "contact_space_group": "I4/mmm", "spin": "none, so any magnetic order is left out", "terminating_element": null, "segregated_element": null, "method": "Periodic cells of alternating semiconductor and contact, each with two interfaces and its own orientation of the contact, which takes the strain. The learned potential PET-MAD chose each cell's endings and arrangement. Our DFT code then relaxed all but the semiconductor's middle in r²SCAN (PAW, 480 eV). A barrier joins r²SCAN's Fermi level to the bulk's HSE06 band edges through the electrostatic potential in that middle, with spin–orbit coupling in the valence edge. It and the interface energy are means of the cell's two interfaces. The interface energy is against the bulk semiconductor and the strained contact, whose strain energy is the learned potential's, at the chemical potentials given, and against the pure element for any added atoms. A relaxation has settled once its forces are under 0.12 eV/Å and the next step promises under 0.03 eV, or once they are under 0.35 eV/Å and two steps have gained under 0.03 eV.", "check_against_measurements": {"summary": "This method failed its comparison with measurements on such contacts. Against 47 published barriers of cleanly laid contacts on III–V crystals, nearly all pure metals and two on an antimony-covered face, it was 0.30 eV off (root mean square), and 0.19 eV too low on average. The difference between two contacts on one crystal was 0.22 eV off, which is worse than the 0.17 eV of predicting none, though the difference between two semiconductors under one metal did beat that. These compounds, the ordered alloys and interface energies are unchecked. So these values are this method's, and aren't known to be a real contact's.", "properties": {}}, "notes": ["a negative interface energy may mean that the two crystals gain by reacting, or may come from a free chemical potential's being put in the middle of its range. The barrier is that of the arrangements found, and another search could give a different one", "every interface is clean and at 0 K; the search lets the outer 3 to 4 Å of each crystal mix, which for a reactive metal can take up most or all of the contact, as that may be only 11 Å thick", "the search is short and can miss the lowest arrangement, and the barriers have no image lowering or band bending", "the k-mesh is shifted to leave out the zone's centre, so states at a band's very edge aren't sampled; a negative barrier means that the Fermi level lies in the band, and its size is rough", "VASP supplied the band edges' small steps from the k-mesh to the true extrema, and the spin–orbit shift"], "caution": "Some of these results are doubtful; see the notes after them.", "electron_barrier_eV": 0.09, "hole_barrier_eV": 1.25, "hse06_band_gap_eV": 1.34, "interface_energy_J_per_m2": -0.83, "values_are": "means over the cells", "cells_without_a_result": 0, "barrier_standard_error_eV": 0.14, "barrier_standard_error_is": "from the 0.14 eV by which such a contact's cells usually scatter", "chemical_potentials_against_the_elements_eV": {"In": -0.38, "P": -0.38, "Ti": -0.16, "Cu": -0.12}, "cells": [{"contact_face": "(001)", "contact_strains_percent": [-0.2, -0.2], "area_angstrom2": 87.1, "formula": "Cu36In40P49Ti45", "electron_barrier_eV": 0.09, "hole_barrier_eV": 1.25, "interface_energy_J_per_m2": -0.83, "rough_electron_barriers_at_the_semiconductors_upper_and_lower_faces_from_the_field_in_its_middle_eV": [0.15, 0.03], "k_mesh": [4, 4, 1], "largest_force_eV_per_angstrom": 0.06, "relaxation_settled": true, "thickest_mixed_layer_angstrom": 0.0, "contact_atoms": 81, "contact_atoms_over_3.6_angstrom_from_the_semiconductors": 49, "structure_from_the_learned_potential": {"lattice_angstrom": [[4.174, 8.349, 0.0], [-8.349, 4.174, 0.0], [-5.138, -2.008, 38.057]], "species": ["Cu", "Cu", "Cu", "Cu", "Cu", "Cu", "Cu", "Cu", "Cu", "Ti", "Ti", "Ti", "Ti", "Ti", "Ti", "Ti", "Ti", "Ti", "Ti", "Ti", "Ti", "Ti", "Ti", "Ti", "Ti", "Ti", "Ti", "P", "P", "P", "P", "P", "P", "P", "In", "In", "In", "In", "In", "P", "P", "P", "P", "P", "In", "In", "In", "In", "In", "P", "P", "P", "P", "P", "In", "In", "In", "In", "In", "P", "P", "P", "P", "P", "In", "In", "In", "In", "In", "P", "P", "P", "P", "P", "In", "In", "In", "In", "In", "P", "P", "P", "P", "P", "In", "In", "In", "In", "In", "P", "P", "P", "P", "P", "In", "In", "In", "In", "In", "P", "P", "P", "P", "P", "In", "In", "In", "In", "In", "P", "P", "P", "P", "P", "P", "P", "Ti", "Ti", "Ti", "Ti", "Ti", "Ti", "Ti", "Ti", "Ti", "Ti", "Ti", "Ti", "Ti", "Ti", "Ti", "Ti", "Ti", "Ti", "Cu", "Cu", "Cu", "Cu", "Cu", "Cu", "Cu", "Cu", "Cu", "Cu", "Cu", "Cu", "Cu", "Cu", "Cu", "Cu", "Cu", "Cu", "Ti", "Ti", "Ti", "Ti", "Ti", "Ti", "Ti", "Ti", "Ti", "Cu", "Cu", "Cu", "Cu", "Cu", "Cu", "Cu", "Cu", "Cu"], "cartesian_positions_angstrom": [[-4.631, 5.453, -16.451], [-3.202, 8.31, -16.434], [-1.837, 4.072, -16.409], [2.356, 5.509, -16.414], [-0.437, 6.905, -16.411], [0.938, 2.699, -16.412], [0.932, 9.686, -16.363], [3.762, 8.259, -16.355], [-1.832, 11.067, -16.365], [-2.56, 6.185, -15.096], [-5.278, 7.565, -15.083], [1.641, 7.558, -14.991], [-1.138, 2.019, -14.977], [0.253, 4.799, -14.984], [-6.659, 4.815, -14.946], [-1.172, 8.969, -14.95], [-3.926, 3.448, -14.926], [-3.908, 10.325, -14.921], [1.022, 2.751, -13.326], [2.353, 5.431, -13.298], [3.741, 8.25, -13.263], [-1.826, 4.16, -13.289], [-3.275, 8.176, -13.273], [-0.536, 6.834, -13.268], [0.952, 9.689, -13.21], [-1.842, 11.059, -13.131], [-4.536, 5.628, -13.122], [1.582, 7.556, -12.453], [-1.047, 2.046, -12.408], [-6.703, 4.86, -12.368], [-1.162, 8.901, -12.368], [0.28, 4.776, -12.33], [-3.904, 3.486, -12.305], [-3.968, 10.25, -12.169], [-2.581, 6.266, -10.744], [-5.585, 6.29, -10.358], [2.274, 6.24, -10.261], [-2.518, 2.067, -10.239], [-2.033, 10.464, -10.172], [-2.142, 4.273, -8.998], [-2.126, 8.232, -8.936], [-6.242, 8.295, -8.877], [2.104, 8.331, -8.8], [-6.221, 4.28, -8.816], [-0.058, 8.288, -7.388], [-4.13, 4.177, -7.352], [-4.155, 8.355, -7.364], [0.034, 0.045, -7.339], [-0.06, 4.178, -7.474], [-4.17, 2.053, -5.932], [-4.17, 6.267, -5.896], [-4.167, 10.45, -5.914], [-0.006, 2.141, -5.92], [-0.005, 6.216, -5.923], [2.087, 6.262, -4.428], [-2.087, 2.087, -4.428], [-2.087, 6.262, -4.428], [-2.087, 10.436, -4.428], [-6.262, 6.262, -4.428], [2.087, 8.349, -2.952], [-2.087, 4.174, -2.952], [-2.087, 8.349, -2.952], [-6.262, 4.174, -2.952], [2.087, 4.174, -2.952], [-4.174, 8.349, -1.476], [0.0, 0.0, -1.476], [0.0, 4.174, -1.476], [0.0, 8.349, -1.476], [-4.174, 4.174, -1.476], [-4.174, 10.436, 0.0], [0.0, 2.087, 0.0], [0.0, 6.262, 0.0], [-4.174, 2.087, 0.0], [-4.174, 6.262, 0.0], [-2.087, 6.262, 1.476], [-2.087, 10.436, 1.476], [-6.262, 6.262, 1.476], [2.087, 6.262, 1.476], [-2.087, 2.087, 1.476], [-2.087, 8.349, 2.952], [-6.262, 4.174, 2.952], [2.087, 4.174, 2.952], [2.087, 8.349, 2.952], [-2.087, 4.174, 2.952], [0.0, 4.174, 4.428], [0.0, 8.349, 4.428], [-4.174, 4.174, 4.428], [-4.174, 8.349, 4.428], [0.0, 0.0, 4.428], [0.018, 6.264, 5.914], [-4.158, 2.089, 5.943], [-4.189, 6.258, 5.942], [-4.193, 10.433, 5.914], [-0.0, 2.086, 5.881], [-6.31, 6.305, 7.383], [2.086, 6.266, 7.416], [-2.039, 2.043, 7.386], [-2.067, 6.254, 7.367], [-2.11, 10.447, 7.367], [-2.092, 8.35, 8.85], [2.252, 8.338, 8.912], [1.916, 4.187, 8.903], [-1.982, 4.149, 8.878], [-6.368, 4.202, 8.88], [-4.176, 4.161, 10.12], [-4.264, 8.116, 10.25], [0.074, 8.592, 10.253], [-0.08, 4.229, 10.69], [-4.099, 12.48, 10.697], [-2.037, 1.459, 12.263], [-6.338, 6.891, 12.262], [-3.467, 5.566, 12.266], [-4.905, 2.783, 12.274], [-4.937, 9.776, 12.31], [0.738, 6.924, 12.314], [-2.098, 8.35, 12.45], [-4.21, 7.653, 13.143], [0.017, 9.041, 13.148], [1.304, 4.815, 13.226], [2.849, 7.706, 13.23], [-2.822, 10.485, 13.239], [-1.373, 6.209, 13.238], [-5.638, 4.848, 13.249], [-2.731, 3.5, 13.251], [-0.01, 2.08, 13.286], [-4.877, 2.8, 14.918], [-3.494, 5.55, 14.915], [-4.893, 9.746, 14.922], [-6.29, 6.938, 14.925], [0.697, 6.951, 14.923], [-2.082, 1.411, 14.929], [-2.099, 8.346, 14.972], [-7.662, 4.18, 15.075], [-0.706, 4.166, 15.073], [-0.002, 9.05, 16.351], [-4.195, 7.651, 16.347], [-2.784, 10.409, 16.371], [1.409, 4.877, 16.378], [2.744, 7.65, 16.373], [-1.41, 6.284, 16.367], [-2.825, 3.479, 16.384], [-5.541, 4.881, 16.383], [-0.008, 2.088, 16.414], [-3.47, 5.585, 17.635], [-0.711, 4.197, 17.671], [-6.268, 6.963, 17.639], [-4.9, 2.778, 17.639], [-2.102, 1.4, 17.638], [-7.653, 4.158, 17.67], [-2.1, 8.343, 17.646], [0.661, 6.95, 17.631], [-4.864, 9.742, 17.63], [-5.565, 4.881, 19.016], [-2.802, 3.49, 19.018], [-0.007, 2.098, 19.02], [-2.793, 10.423, 19.029], [-0.019, 9.045, 19.007], [2.76, 7.644, 18.995], [-4.188, 7.66, 19.009], [-1.404, 6.267, 19.032], [1.385, 4.878, 19.026], [-3.478, 5.603, 20.394], [-0.7, 4.198, 20.4], [-6.254, 6.982, 20.39], [-4.882, 2.79, 20.387], [-2.098, 1.39, 20.354], [-7.667, 4.174, 20.358], [-2.109, 8.319, 20.398], [0.669, 6.956, 20.39], [-4.885, 9.726, 20.394]]}, "structure_relaxed_in_r2scan": {"lattice_angstrom": [[4.174, 8.349, 0.0], [-8.349, 4.174, 0.0], [-5.12, -1.986, 38.05]], "species": ["Cu", "Cu", "Cu", "Cu", "Cu", "Cu", "Cu", "Cu", "Cu", "Ti", "Ti", "Ti", "Ti", "Ti", "Ti", "Ti", "Ti", "Ti", "Ti", "Ti", "Ti", "Ti", "Ti", "Ti", "Ti", "Ti", "Ti", "P", "P", "P", "P", "P", "P", "P", "In", "In", "In", "In", "In", "P", "P", "P", "P", "P", "In", "In", "In", "In", "In", "P", "P", "P", "P", "P", "In", "In", "In", "In", "In", "P", "P", "P", "P", "P", "In", "In", "In", "In", "In", "P", "P", "P", "P", "P", "In", "In", "In", "In", "In", "P", "P", "P", "P", "P", "In", "In", "In", "In", "In", "P", "P", "P", "P", "P", "In", "In", "In", "In", "In", "P", "P", "P", "P", "P", "In", "In", "In", "In", "In", "P", "P", "P", "P", "P", "P", "P", "Ti", "Ti", "Ti", "Ti", "Ti", "Ti", "Ti", "Ti", "Ti", "Ti", "Ti", "Ti", "Ti", "Ti", "Ti", "Ti", "Ti", "Ti", "Cu", "Cu", "Cu", "Cu", "Cu", "Cu", "Cu", "Cu", "Cu", "Cu", "Cu", "Cu", "Cu", "Cu", "Cu", "Cu", "Cu", "Cu", "Ti", "Ti", "Ti", "Ti", "Ti", "Ti", "Ti", "Ti", "Ti", "Cu", "Cu", "Cu", "Cu", "Cu", "Cu", "Cu", "Cu", "Cu"], "cartesian_positions_angstrom": [[-4.642, 5.424, -16.452], [-3.228, 8.275, -16.422], [-1.856, 4.045, -16.397], [2.335, 5.473, -16.393], [-0.458, 6.888, -16.396], [0.913, 2.674, -16.396], [0.909, 9.648, -16.345], [3.738, 8.243, -16.343], [-1.846, 11.042, -16.357], [-2.576, 6.152, -15.082], [-5.298, 7.519, -15.064], [1.624, 7.531, -14.976], [-1.158, 1.998, -14.97], [0.223, 4.781, -14.948], [-6.664, 4.786, -14.922], [-1.201, 8.944, -14.915], [-3.94, 3.42, -14.893], [-3.928, 10.306, -14.918], [1.007, 2.724, -13.332], [2.338, 5.39, -13.31], [3.735, 8.216, -13.224], [-1.853, 4.145, -13.254], [-3.329, 8.124, -13.263], [-0.573, 6.803, -13.213], [0.922, 9.663, -13.274], [-1.863, 11.037, -13.147], [-4.514, 5.602, -13.121], [1.558, 7.542, -12.452], [-1.074, 2.002, -12.4], [-6.684, 4.847, -12.346], [-1.204, 8.891, -12.329], [0.284, 4.737, -12.277], [-3.919, 3.427, -12.174], [-3.983, 10.182, -12.113], [-2.571, 6.274, -10.726], [-5.542, 6.298, -10.372], [2.338, 6.291, -10.282], [-2.366, 2.215, -10.213], [-2.064, 10.419, -10.181], [-2.111, 4.362, -8.916], [-2.117, 8.216, -8.904], [-6.23, 8.326, -8.915], [2.082, 8.397, -8.838], [-6.214, 4.256, -8.848], [-0.049, 8.301, -7.39], [-4.145, 4.178, -7.348], [-4.163, 8.365, -7.372], [0.035, 0.067, -7.374], [-0.009, 4.203, -7.46], [-4.171, 2.06, -5.916], [-4.177, 6.276, -5.888], [-4.173, 10.471, -5.919], [-0.001, 2.148, -5.916], [0.005, 6.239, -5.905], [2.087, 6.262, -4.428], [-2.087, 2.087, -4.428], [-2.087, 6.262, -4.428], [-2.087, 10.436, -4.428], [-6.262, 6.262, -4.428], [2.087, 8.349, -2.952], [-2.087, 4.174, -2.952], [-2.087, 8.349, -2.952], [-6.262, 4.174, -2.952], [2.087, 4.174, -2.952], [-4.174, 8.349, -1.476], [0.0, 0.0, -1.476], [0.0, 4.174, -1.476], [0.0, 8.349, -1.476], [-4.174, 4.174, -1.476], [-4.174, 10.436, 0.0], [0.0, 2.087, 0.0], [0.0, 6.262, 0.0], [-4.174, 2.087, 0.0], [-4.174, 6.262, 0.0], [-2.087, 6.262, 1.476], [-2.087, 10.436, 1.476], [-6.262, 6.262, 1.476], [2.087, 6.262, 1.476], [-2.087, 2.087, 1.476], [-2.087, 8.349, 2.952], [-6.262, 4.174, 2.952], [2.087, 4.174, 2.952], [2.087, 8.349, 2.952], [-2.087, 4.174, 2.952], [0.0, 4.174, 4.428], [0.0, 8.349, 4.428], [-4.174, 4.174, 4.428], [-4.174, 8.349, 4.428], [0.0, 0.0, 4.428], [0.005, 6.267, 5.902], [-4.161, 2.088, 5.935], [-4.193, 6.261, 5.935], [-4.184, 10.432, 5.902], [-0.002, 2.087, 5.861], [-6.323, 6.321, 7.387], [2.085, 6.262, 7.404], [-2.03, 2.027, 7.386], [-2.072, 6.254, 7.387], [-2.108, 10.445, 7.387], [-2.092, 8.35, 8.879], [2.285, 8.323, 8.895], [1.881, 4.201, 8.894], [-1.992, 4.127, 8.876], [-6.367, 4.222, 8.877], [-4.18, 4.172, 10.128], [-4.298, 8.105, 10.236], [0.114, 8.596, 10.235], [-0.127, 4.276, 10.7], [-4.059, 12.425, 10.704], [-2.016, 1.474, 12.168], [-6.359, 6.879, 12.167], [-3.46, 5.586, 12.209], [-4.911, 2.765, 12.211], [-4.931, 9.793, 12.25], [0.734, 6.909, 12.25], [-2.098, 8.35, 12.463], [-4.229, 7.652, 13.155], [0.03, 9.048, 13.16], [1.304, 4.806, 13.229], [2.846, 7.72, 13.229], [-2.824, 10.493, 13.221], [-1.374, 6.206, 13.22], [-5.654, 4.842, 13.214], [-2.718, 3.51, 13.214], [-0.012, 2.088, 13.295], [-4.87, 2.806, 14.896], [-3.503, 5.547, 14.895], [-4.895, 9.741, 14.887], [-6.289, 6.935, 14.898], [0.695, 6.958, 14.888], [-2.084, 1.417, 14.897], [-2.101, 8.347, 14.977], [-7.668, 4.18, 15.075], [-0.702, 4.172, 15.077], [-0.004, 9.051, 16.334], [-4.198, 7.648, 16.334], [-2.783, 10.412, 16.36], [1.41, 4.884, 16.367], [2.741, 7.644, 16.355], [-1.414, 6.284, 16.36], [-2.822, 3.48, 16.372], [-5.549, 4.877, 16.373], [-0.013, 2.086, 16.401], [-3.473, 5.581, 17.612], [-0.709, 4.191, 17.665], [-6.277, 6.962, 17.617], [-4.898, 2.777, 17.614], [-2.101, 1.393, 17.614], [-7.659, 4.159, 17.661], [-2.103, 8.342, 17.635], [0.659, 6.958, 17.605], [-4.861, 9.74, 17.606], [-5.562, 4.881, 19.012], [-2.804, 3.483, 19.014], [-0.009, 2.094, 19.02], [-2.792, 10.422, 19.023], [-0.02, 9.045, 19.0], [2.757, 7.636, 18.984], [-4.195, 7.652, 19.004], [-1.402, 6.265, 19.03], [1.388, 4.882, 19.022], [-3.474, 5.592, 20.405], [-0.704, 4.192, 20.414], [-6.268, 6.981, 20.407], [-4.887, 2.788, 20.404], [-2.103, 1.388, 20.364], [-7.663, 4.171, 20.365], [-2.12, 8.319, 20.402], [0.662, 6.956, 20.405], [-4.877, 9.712, 20.409]]}}], "notes_on_the_results": {"notes": ["in cell 1 the two interfaces together are rich in the semiconductor's anions, as the search could choose among a face's endings and add atoms; a real contact with fewer to draw on could have another barrier", "the chemical potentials given are in the middle of the range that the two crystals allow; the search could add or remove atoms at those, as if from a reservoir, and the interface energy includes what that gained; had the two crystals been their only source, with pure elements left over, the same cells would give about −0.3 J/m², or less if those elements reacted in turn", "at electron barriers under 0.09 eV the Fermi level is inside r²SCAN's own conduction band, whose electrons may hold the barrier up"]}, "run_times": ["structure search with the learned potential PET-MAD, 3 runs (144 to 176 atoms): 1,005 to 1,796 s each on 16 vCPUs (AMD EPYC).", "r²SCAN relaxation in our DFT code (170 atoms): 303 s on 16 vCPUs (Intel Xeon).", "r²SCAN single point in our DFT code (170 atoms): 574 s on 60 vCPUs (AMD EPYC)."]}